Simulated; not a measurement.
{"film": "amorphous In–Ga–Zn oxide (In:Ga:Zn = 1:4:1)", "defect": "one added H", "method": "Plane-wave PAW DFT in VASP 6.6.1, with the potentials In_d, Ga_d_GW, Zn, O and H, at 450 eV, in a periodic amorphous cell of about 72 metal atoms, made self-consistent at the one k-point (¼, ¼, ¼). Each run begins with a rough one in PBEsol, which in a charged cell gives a BRMIX warning, as it starts from neutral atoms. Every run is a single point at a structure that r²SCAN relaxed in our DFT code, in a cell that a learned potential had quenched. A defect's structure is a minimum from a search about one site. It needn't be the lowest there, nor its charge the stable one. The cell has one defect for about 100 O, and a uniform background cancels any charge. Its O are matched to the perfect film's by the least movement, which also names any vacant site, and a distance from the defect is from the nearest of that site and its H. r²SCAN and LAK are meta-GGAs, and HSE06 is a screened hybrid. A quadrupole coupling, as NMR sees it, is C_Q = eQV_zz/h, where V_zz is the largest principal value in size of the electric field gradient at the nucleus, with the atoms at rest and no spin. η is that tensor's asymmetry, from 0 to 1, and near 1 the sign of C_Q means little. Q is 2.85783 for ²H, −25.58 for ¹⁷O, 772 for ¹¹⁵In, 107 for ⁷¹Ga and 122 for ⁶⁷Zn, in mb (Pyykkö, Mol. Phys. 116, 1328, 2018), the last good to 8%. The cores are frozen, so their polarisation is left out. The atoms described are any H, any hydroxyl's O, the nearest metal to any H on metal and, where electrons are trapped, the nearby metal or pair of metals whose spheres gain most s electrons in r²SCAN. Beside an H, those must also match the metals that hold the electrons in our DFT code. If that leaves no O or no metal, the most changed one is added, which is that within 4 Å whose 1s level the defect moves most, up or down. In, Ga and Zn count as bonded to O within 2.65, 2.35 and 2.5 Å, and to H within 2.45, 2.2 and 2.25, and H to O within 1.3.", "film's_making": "The film is modelled by 8 cubic, periodic and stoichiometric cells of 174 atoms, with no surface and no hydrogen of their own. A learned potential cooled each from a melt, at 10 K/ps from 1,900 to 700 K, at no pressure. r²SCAN relaxed the cells to zero pressure, though a cube keeps a shear stress of about 1 GPa, and aged them: it put a vacancy (neutral, and +2) or a proton at each O, or a hydride beside each metal atom, relaxed, undid that and relaxed again, and kept any form that was over 0.04 eV lower with no O–O or metal–metal bond. A wider search can still find lower ones. A sputtered or ALD film isn't made so, and its structure may differ.", "known_errors": "Against PySCF's r²SCAN with all electrons in 11 small molecules, the gradients at In, Ga and Zn were on average 10 to 12% too small with the usual potentials, and 2 to 4% with semicore ones, which free the next s and p shells. With either they were about 4% too small at O, and 3% too large at H. In four cells of amorphous InGaZnO₄, semicore potentials raised In's by 10%, Ga's by 9% and Zn's by 4%. No value here is corrected for that. In five defects' cells with the usual potentials, a cutoff of 600 eV or four k-points moved an element's in r²SCAN by under 1% on average. No larger cell was tried, and no second code has repeated a film.", "lab_check": "Against seven measured couplings of Zn, Ga and O in crystalline oxides and hydroxides, r²SCAN's median miss was 20%, which misses our bar of 15%, LAK's 20% and HSE06's 18%. r²SCAN's were 20 to 26% too small at three Ga, 43% at the one Zn, and up to 17% too large at three O. With semicore potentials, which we tried afterwards, its median miss was 18%. We found none at In or H, or in a film.", "series": "Quadrupole couplings: added H atoms in amorphous In–Ga–Zn oxide (In:Ga:Zn = 1:4:1)", "cell": {"name": "cell 7, site 170", "atoms_with_no_defect": "In12 Ga48 Zn12 O102", "side_Å": 12.89, "film's_density_g/cm³": 5.53}, "charge": "−1", "hydrogen_is": "a hydroxyl", "atoms_within_4_Å_of_the_defect_or_described_below,_by_their_numbers_in_this_cell,_xyz_in_Å": "H 174: 0.00 0.00 0.00; O 142: 0.18 0.88 -0.38; O 155: -1.64 0.23 1.31; O 148: 1.52 -1.49 -0.56; Zn 68: -1.15 0.60 -1.90; Ga 13: -0.84 1.91 1.03; In 0: 2.43 0.47 -0.48; Ga 27: 1.64 -1.91 1.24; O 87: 2.52 -0.31 1.58; Ga 22: -1.32 -1.17 2.44; O 151: -2.83 -0.26 -1.11; O 170: 0.05 -2.31 2.02; O 74: 0.23 1.81 2.53; O 107: -0.44 -0.98 -2.95; O 123: 2.39 2.37 0.53; Ga 56: -3.38 -0.40 0.67; In 5: 0.69 -2.62 -2.18; O 172: -0.09 3.66 0.37; O 138: -2.46 2.73 0.56; O 83: 2.73 0.87 -2.57; Ga 32: 1.86 2.58 2.34; O 79: -3.00 -1.76 1.93; In 4: -0.63 2.70 -3.28", "about_this_form": ["Its H is bonded as at charge +1, and metals nearby trap the two further electrons. Except in Ga-rich films with no In, such forms nearly always lie over their site's form at +1 in HSE06, even with the Fermi level at the conduction edge."], "nuclei": [{"nucleus": "²H of atom 174", "is": "a hydroxyl's H", "neighbours_(and_how_many_O_each_metal_has)": "nearest O at 0.974 and 2.11 Å; its O has Ga at 2.02 Å (5 O), Zn at 2.04 Å (3 O), In at 2.29 Å (6 O)", "C_Q_MHz": {"r²SCAN": 0.273, "LAK": 0.273, "HSE06": 0.276}, "η": {"r²SCAN": 0.03, "LAK": 0.03, "HSE06": 0.04}}, {"nucleus": "¹⁷O of atom 142", "is": "a hydroxyl's O", "neighbours_(and_how_many_O_each_metal_has)": "Ga at 2.02 Å (5 O), Zn at 2.04 Å (3 O), In at 2.29 Å (6 O); H at 0.974 Å", "from_the_defect_Å": 0.97, "in_the_perfect_film": "Ga at 2.00 Å (5 O), Zn at 2.02 Å (5 O), In at 2.12 Å (5 O), In at 2.32 Å (6 O)", "moved_from_there_Å": 0.68, "in_the_perfect_film_in_r²SCAN": {"C_Q_MHz": -2.91, "η": 0.9}, "C_Q_MHz": {"r²SCAN": -5.22, "LAK": -5.59, "HSE06": -5.2}, "η": {"r²SCAN": 0.17, "LAK": 0.15, "HSE06": 0.21}}, {"nucleus": "¹¹⁵In of atom 4", "is": "a metal with a share of the trapped electrons", "neighbours": "O at 2.17, 2.19, 2.29 and 2.32 Å; nearest metal Zn at 2.57 Å", "from_the_defect_Å": 4.3, "in_the_perfect_film": "O at 2.05, 2.07, 2.12, 2.33 and 2.44 Å; nearest metal Zn at 3.07 Å", "moved_from_there_Å": 0.78, "s_electrons_gained_in_r²SCAN": 0.19, "in_the_perfect_film_in_r²SCAN": {"C_Q_MHz": -292, "η": 0.75}, "C_Q_MHz": {"r²SCAN": 395, "LAK": 393, "HSE06": 410}, "η": {"r²SCAN": 0.3, "LAK": 0.36, "HSE06": 0.34}}, {"nucleus": "⁶⁷Zn of atom 68", "is": "a metal with a share of the trapped electrons", "neighbours": "O at 2.02, 2.04 and 2.04 Å; nearest metal In at 2.57 Å", "from_the_defect_Å": 2.3, "in_the_perfect_film": "O at 2.02, 2.02, 2.03, 2.07 and 2.16 Å; nearest metal Ga at 2.96 Å", "moved_from_there_Å": 1.57, "s_electrons_gained_in_r²SCAN": 0.11, "in_the_perfect_film_in_r²SCAN": {"C_Q_MHz": 21.9, "η": 0.26}, "C_Q_MHz": {"r²SCAN": -10.1, "LAK": -11.0, "HSE06": -11.3}, "η": {"r²SCAN": 0.43, "LAK": 0.39, "HSE06": 0.39}}], "other_atoms_within_4_Å": {"columns": "the atom (and its neighbours), its distance from the defect in Å, C_Q in MHz in the perfect film in r²SCAN, the same here in r²SCAN, LAK and HSE06, and η here in r²SCAN", "rows": ["O 155 (Ga3, was Ga3Zn) 2.11 -2.39 4.59 4.22 4.79 0.38", "O 148 (In2Ga, was In2GaZn) 2.20 2.43 4.81 4.45 5.06 0.10", "Ga 13 (5 O) 2.33 15.0 22.8 23.0 23.6 0.29", "In 0 (6 O) 2.52 203 189 187 200 0.33", "Ga 27 (4 O) 2.81 14.5 -12.5 -12.6 -13.2 0.88", "O 87 (InGa2) 2.98 5.35 4.91 4.60 5.11 0.43", "Ga 22 (4 O) 3.01 16.1 14.9 15.0 15.4 0.23", "O 151 (Ga2Zn) 3.05 5.01 4.69 4.34 4.90 0.27", "O 170 (Ga2Zn) 3.07 6.28 6.27 5.82 6.45 0.71", "O 74 (Ga2Zn) 3.12 5.64 5.60 5.17 5.80 0.25", "O 107 (InGaZn) 3.14 -4.94 -4.16 -3.91 -4.40 0.92", "O 123 (In2Ga2) 3.41 3.64 3.89 3.79 3.92 0.53", "Ga 56 (5 O) 3.47 17.8 9.3 9.4 9.7 0.52", "In 5 (5 O) 3.48 -106 -125 -123 -130 0.90", "O 172 (Ga4) 3.67 1.54 2.03 1.95 2.13 0.61", "O 138 (Ga3) 3.72 4.34 4.10 3.66 4.35 0.53", "O 83 (InGa2) 3.85 5.58 5.72 5.34 5.97 0.41", "Ga 32 (4 O) 3.95 -11.5 -9.4 -9.3 -9.8 0.94", "O 79 (Ga2Zn) 3.98 4.25 4.23 3.81 4.46 0.28"]}, "run_times": ["r²SCAN ground state, with core levels and field gradients, in VASP, 2 runs (174 to 175 atoms): 881 to 909 s each on 16 vCPUs (AMD EPYC).", "LAK ground state, with core levels and field gradients, in VASP (175 atoms): 952 s on 16 vCPUs (Intel Xeon).", "HSE06 ground state, with core levels and field gradients, in VASP (175 atoms): 3,292 s on 16 vCPUs (AMD EPYC)."]}